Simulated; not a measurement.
{"formula": "Mo12PtSi3", "space_group": "Pmmm", "property": "relaxed structure and formation energy", "method": {"name": "r²SCAN", "program": "dft", "known_error": "On alloys and other crystals with few anions or none in our tests, it missed measured formation enthalpies by 0.05 eV per atom and volumes by 1.5% on average. Its competing phases and elements may have used any of our builds. Put on one zero, their energies agreed within 0.13 meV per atom in nine of ten, but about one magnetic run in fifty ended in another state."}, "notes": ["A learned potential took the relaxation's first steps, and DFT finished it. No distortion of lower symmetry was looked for, except any that an order of spins or orbitals brings, so the crystal may be unstable against one.", "The values with spin–orbit coupling rest on a further run, with no atom moved. All the others leave it out.", "The hull is built from a list of measured and predicted phases of these elements, in the same method. Most of those were relaxed by a learned potential and then loosely by DFT, which in a few left the potential's cell as it was.", "In our tests the cohesive energies of 22 transition metals missed by 0.4 eV per atom on average, and a compound carries its elements' errors in proportion.", "The states at the Fermi level are averaged over about 0.1 eV.", "A label such as Mo1 counts that element's sites, in the structure's order.", "The formation energy is relative to bcc Mo, fcc Pt and diamond Si.", "Our list of phases has no other structure of this formula, so none was compared."], "values": {"formation_energy_eV_per_atom": -0.28, "energy_above_hull_meV_per_atom": 11, "cohesive_energy_eV_per_atom": 5.73, "band_gap_eV": 0.0, "states_at_fermi_level_per_eV_per_atom": 0.45, "unenhanced_sommerfeld_coefficient_mJ_per_K2_per_mol_of_atoms": 1.05, "density_g_per_cm3": 10.02, "volume_Å3_per_atom": 14.82, "magnetic_order": "none", "formation_energy_with_spin_orbit_eV_per_atom": -0.279, "band_gap_with_spin_orbit_eV": 0.0, "states_at_fermi_level_with_spin_orbit_per_eV_per_atom": 0.45, "dimensions_of_bonding": 3, "is_polar": false, "nearest_neighbours_Å": {"Mo–Mo": 2.39, "Mo–Si": 2.72, "Mo–Pt": 2.76}, "neighbours": {"Mo1 and Mo3": "10 Mo (2 at 2.39 to 2.53 and 8 at 3.01 to 3.05 Å), 2 Si at 2.73 to 2.74 Å and 2 Pt at 2.76 Å", "Mo2 and Mo4": "10 Mo (2 at 2.43 to 2.46 and 8 at 2.97 to 3.01 Å) and 4 Si at 2.74 to 2.75 Å", "Mo5": "10 Mo (2 at 2.42 to 2.49 and 8 at 2.97 to 3.05 Å), 3 Si (1 at 2.72 and 2 at 2.74 Å) and 1 Pt at 2.79 Å", "Pt": "12 Mo (8 at 2.76 and 4 at 2.79 Å) [icosahedron]", "Si1 and Si2": "12 Mo at 2.72 to 2.75 Å [icosahedron]"}, "lowest_mixture_of_other_formulas": [{"formula": "Mo3Si", "space_group": "Pm-3n", "share_of_atoms": 0.75, "formation_energy_eV_per_atom": -0.329, "structure_is_from": "the Materials Project"}, {"formula": "MoPt", "space_group": "Pmma", "share_of_atoms": 0.125, "formation_energy_eV_per_atom": -0.348, "structure_is_from": "the Materials Project"}, {"formula": "Mo", "share_of_atoms": 0.125}], "energy_above_that_mixture_meV_per_atom": 11}, "structure": {"cell": {"a": 4.908, "b": 4.915, "c": 9.83}, "sites": [["Mo", "2m", 0, 0.2426, 0], ["Mo", "2n", 0, 0.2506, 0.5], ["Mo", "2s", 0.5, 0, 0.1288], ["Mo", "2s", 0.5, 0, 0.3764], ["Mo", "4x", 0.2462, 0.5, 0.2536], ["Pt", "1f", 0.5, 0.5, 0], ["Si", "1h", 0.5, 0.5, 0.5], ["Si", "2q", 0, 0, 0.2505]], "relaxed_in": "r²SCAN", "before_relaxation": {"source": "a guess, made by putting other elements into another crystal's structure, and relaxing or resizing it with learned potentials", "space_group": "Pmmm", "cell": {"a": 4.916, "b": 4.921, "c": 9.836}, "sites": [["Mo", "2m", 0, 0.243, 0], ["Mo", "2n", 0, 0.2493, 0.5], ["Mo", "2s", 0.5, 0, 0.1277], ["Mo", "2s", 0.5, 0, 0.3742], ["Mo", "4x", 0.2457, 0.5, 0.2536], ["Pt", "1f", 0.5, 0.5, 0], ["Si", "1h", 0.5, 0.5, 0.5], ["Si", "2q", 0, 0, 0.2511]]}}, "notes_on_the_results": {"notes": ["The relaxed crystal is itself among the listed phases, one built by analogy with a form of Mo₁₂NiSi₃.", "No lower state came from starting with parallel spins."]}, "run_times": {"relaxation_and_ground_state": ["The learned potential PET-MAD, first guess at the structure, which DFT may not use (16 atoms): 17 s on 4 vCPUs (AMD EPYC).", "r²SCAN single point, 2 runs (16 atoms): 13 s (144 k-points, light settings) and 19 s (48 k-points, spin-polarised) on 4 vCPUs (AMD EPYC).", "r²SCAN single point, 3 runs (16 atoms): from 10 s (144 k-points, spin-polarised, light settings) to 14 s (392 k-points) on 16 vCPUs (AMD EPYC), summing to 34 s.", "r²SCAN relaxation (16 atoms, 180 k-points, 5 steps): 11 s on 16 vCPUs (AMD EPYC).", "r²SCAN single point with band energies (16 atoms, 180 k-points, bands at 195 k-points): 16 s on 16 vCPUs (AMD EPYC).", "r²SCAN single point with density of states (16 atoms, 72 k-points, 576-point k-mesh for the density of states): 15 s on 16 vCPUs (AMD EPYC).", "r²SCAN+SOC single point with density of states (16 atoms, 72 k-points, 576-point k-mesh for the density of states): 38 s on 16 vCPUs (AMD EPYC).", "Together these used 34 vCPU-minutes."]}}